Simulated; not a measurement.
{"formula": "TiV2Al4", "space_group": "I4/mmm", "property": "electric field gradients and quadrupole couplings", "method": {"name": "r²SCAN", "program": "dft", "known_error": "In our tests on 74 crystals, 83 quadrupole couplings of various elements lay typically 10% from the measured ones, and within 25% four times in five, though small ones can be far off."}, "notes": ["The gradients are for atoms at rest. Vzz is the tensor's principal value of largest size. A coupling is the size of eQVzz/h, for the isotope's tabulated quadrupole moment Q (Stone, IAEA, INDC(NDS)-0833, 2021)."], "caution": "Some of these results are doubtful; see the notes after them.", "structure": {"cell": {"a": 6.459, "c": 5.072}, "sites": [["Ti", "2a", 0, 0, 0], ["V", "4d", 0, 0.5, 0.25], ["Al", "8h", 0.3004, 0.3004, 0]], "relaxed_in": "r²SCAN", "starting_structure": "a calculated one from the Alexandria database"}, "values": {"sites": {"Ti": {"Vzz_1e21_V_per_m2": 1.12, "asymmetry": 0.0, "isotope": "49Ti", "quadrupole_coupling_size_MHz": 6.69, "highest_NQR_line_MHz": 1.43}, "V": {"Vzz_1e21_V_per_m2": -6.27, "asymmetry": 0.0, "isotope": "51V", "quadrupole_coupling_size_MHz": 7.89, "highest_NQR_line_MHz": 1.69}, "Al": {"Vzz_1e21_V_per_m2": -2.91, "asymmetry": 0.25, "Vzz_axis": "at right angles to c", "isotope": "27Al", "quadrupole_coupling_size_MHz": 10.3, "highest_NQR_line_MHz": 3.06}}}, "ground_state": {"method": "r²SCAN", "program": "dft", "energy_above_hull_meV_per_atom": 71, "magnetic_order": "none"}, "notes_on_the_results": {"notes": ["By Löwdin's projections, Al's p orbital along the axis of Vzz holds 0.91 electrons, and the two across it 0.79 each on average. These counts move charge from anions to cations, so they compare only between sites with like neighbours, and to about 0.03 electron. In our tests an imbalance of under 0.2 electron followed the gradient poorly.", "At Ti and V, a coarser mesh of k-points may change the gradient by up to a quarter, or by 0.04 × 10²¹ V/m² where it is small."]}, "run_times": {"this_property": ["r²SCAN single point with electric field gradients (7 atoms, 16×16×16 k-mesh): 8 s on 16 vCPUs (AMD EPYC).", "r²SCAN single point with electric field gradients (7 atoms, 13×13×13 k-mesh): 15 s on 4 vCPUs (AMD EPYC).", "r²SCAN single point (7 atoms, 864 k-points): 13 s on 4 vCPUs (AMD EPYC).", "Together these used 4.0 vCPU-minutes."]}}